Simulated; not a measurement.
{"formula": "Co2MnSn", "space_group": "Fm-3m", "property": "relaxed structure and ground state", "method": {"name": "PBE", "program": "VASP 6.6.1", "in_general": "The crystal is relaxed with density functional theory in VASP, a plane-wave PAW code, using PBE, a GGA functional, with spin. DFT starts from a learned potential's guess (PET-MAD or PET-OMat) where that lies near the starting structure, and from the starting structure too where the guess goes far. A few collinear magnetic orders are tried wherever a moment survives, and the relaxation keeps the starting symmetry unless such an order lowers it. All this is at 0 K, for perfectly ordered crystals, without zero-point energy, spin–orbit coupling, a Hubbard U or long-range dispersion forces. VASP gives the energies, forces and stresses, and our own optimiser moves the atoms and the cell, with the stress corrected for the finite cutoff."}, "structure": {"cell": {"a": 5.989}, "sites": [["Co", "8c", 0.25, 0.25, 0.25], ["Mn", "4a", 0, 0, 0], ["Sn", "4b", 0.5, 0.5, 0.5]], "relaxed_in": "PBE", "starting_structure": "a measured one from the Crystallography Open Database", "before_relaxation": {"space_group": "Fm-3m", "cell": {"a": 6.01}, "sites": [["Co", "8c", 0.25, 0.25, 0.25], ["Mn", "4a", 0, 0, 0], ["Sn", "4b", 0.5, 0.5, 0.5]]}}, "values": {"volume_Å3_per_atom": 13.43, "density_g_per_cm3": 9.01, "formation_energy_eV_per_atom": -0.086, "band_gap_eV": 0.0, "magnetic_order": "ferromagnetic", "net_spin_moment_μB_per_formula_unit": 5.04, "largest_atomic_spin_moment_μB": 3.16}, "measured": ["Measured at an unlisted temperature: a = 6.010 Å (Monatshefte für Chemie 107, 977, 1976; COD 1525316). The relaxed volume is 1.0% smaller."], "notes_on_the_results": {"notes": ["Relaxed Co₂MnSn: space group Fm-3m, 4 atoms in the primitive cell, 13.43 Å³ per atom, 9.01 g/cm³", "Neighbours: Co has 4 Mn at 2.59 Å, 4 Sn at 2.59 Å and 6 Co at 2.99 Å. Mn has 8 Co at 2.59 Å and 6 Sn at 2.99 Å. Sn has 8 Co at 2.59 Å and 6 Mn at 2.99 Å.", "Formation energy: −0.086 eV per atom, from ferromagnetic hcp Co (space group P6_3/mmc), α-Mn (space group I-43m, taken as ferrimagnetic, unlike the real metal) and grey Sn (space group Fd-3m).", "Magnetism: ferromagnetic, with a net moment of 5.04 μB per formula unit (μ₀M = 1.093 T). The moments within atomic spheres, whose radii are about 0.4 of each atom's shortest bond and so grow with it, are Co 0.99, Mn 3.16, Sn −0.04 μB.", "This is the lowest state found from eight collinear starts. On the structure relaxed from parallel spins, rougher runs with fewer k-points give the states these energies in meV per Co or Mn atom, by the share of Mn–Mn pairs that are opposed: parallel, 0; half at 4.23 Å and 2/3 at 5.99 Å, +104; half at 4.23 Å and all at 5.99 Å, +123; 2/3 at 4.23 Å and none at 5.99 Å, +127. With each relaxed and with the full k-points, the best other state of short period lies 111 meV per Co or Mn atom higher. An order that turns over less often, as with two layers up and two down, or unevenly, as with one spin in four, lies closer to parallel spins, at +104 meV per Co or Mn atom in the rougher runs, but isn't counted as the best other state. The list leaves out further states, from +149 up.", "Band gap (PBE): none, so it is a metal. The density of states at the Fermi level, averaged over about 0.1 eV, is 0.34 per eV per atom. Its spin polarisation is 77%, in favour of the majority spin. It isn't a half-metal: the minority spin has a gap of 0.42 eV, but the Fermi level lies 0.17 eV below it."]}, "run_times": {"this_calculation": ["VASP, PBE single point, 12 runs (spin-polarised): from 15 s (4 atoms, 5×5×5 k-mesh, light settings) to 5.4 min (4 atoms, 432 k-points, light settings) on 16 vCPUs, summing to 18 min.", "VASP, PBE single point (16 atoms, 108 k-points, spin-polarised, light settings): 2.9 min on 32 vCPUs (Intel Xeon).", "The learned potential PET-OMat, finite-difference Hessian to precondition DFT's relaxation, 9 runs: from 8 s to 14 s (both of those: 8 atoms) on 4 vCPUs, summing to 1.7 min.", "VASP, PBE relaxation, 9 runs (spin-polarised): from 26 s (4 atoms, 7×7×7 k-mesh, 2 steps) to 12 min (8 atoms, 245 k-points, 8 steps) on 16 vCPUs, summing to 40 min.", "VASP, PBE single point with band energies (4 atoms, 2,000 k-points, bands at 89 k-points, spin-polarised): 2.4 min on 16 vCPUs (AMD EPYC).", "Together these used 18 vCPU-hours."]}}